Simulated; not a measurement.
{"formula": "NiAlIrO6", "space_group": "P-31c", "property": "magnetic moments under pressure", "method": {"name": "r²SCAN+U (U = 2.4 eV on Ni), from cells of slightly less and more volume with the shape and atoms relaxed, at 0 K", "program": "dft", "known_error": "In our tests of r²SCAN on three strongly magnetic metals, the net moment's fall with pressure was within 12% of the measured one in two of them, but three times too small in YFe₂, and in 29 crystals whose d ln m/d ln V was 1 or more, another meta-GGA found no magnetic order in half, and typically differed by a factor of two in the rest."}, "notes": ["The values leave out spin–orbit coupling.", "The remaining notes are on the crystal's structure and ground state.", "The magnetic orders were compared without spin–orbit coupling, which is strong on Ir, and can change which is lowest.", "r²SCAN+U can choose the wrong magnetic order, or give one to a crystal that really has none."], "caution": "The crystal's structure or ground state is in some doubt; see the notes after the results.", "values": {"log_moment_slope_with_log_volume": 0.76, "hydrostatic_bulk_modulus_GPa": 153}, "structure": {"cell": {"a": 4.904, "c": 8.55}, "sites": [["Ni", "2b", 0, 0, 0], ["Al", "2c", "1/3", "2/3", 0.25], ["Ir", "2d", "2/3", "1/3", 0.25], ["O", "12i", 0.0032, 0.3526, 0.1307]], "relaxed_in": "r²SCAN+U (U = 2.4 eV on Ni)", "starting_structure": "a calculated one from the Alexandria database"}, "ground_state": {"method": "r²SCAN+U", "program": "dft", "energy_above_hull_meV_per_atom": 114, "magnetic_order": "ferrimagnetic"}, "notes_on_the_results": {"notes": ["With 2% less and more volume (steps of 0.02 in ln V), and the shape and atoms relaxed, in the same magnetic order, the pressure changes by +3.22 and −2.90 GPa, which is a bulk modulus of 153 GPa. Each 1% of volume changes a by 0.22% and c by 0.56%.", "The integral of the spin density's size, which is 0.38 μB per atom, changes by −1.64% when squeezed and by +1.39% when stretched, so d ln m/d ln V is 0.76. The net moment changes by +0.012 and −0.008 μB per formula unit.", "The remaining notes are on the crystal's structure and ground state.", "The crystal comes out as a metal with its U, which suits insulators: a U favours moments, and an order of charges or orbitals that would open a gap can be missed."]}, "run_times": {"this_property": ["r²SCAN+U relaxation in a fixed cell, 5 runs (18 atoms, 600 k-points, spin-polarised): from 25 s (2 steps) to 36 s (4 steps) on 16 vCPUs (AMD EPYC), summing to 2.4 min."]}}